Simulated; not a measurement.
{"formula": "CaAgSb", "space_group": "Pnma", "property": "point defect", "of": {"defect": "Te on Sb's site"}, "method": {"name": "r²SCAN supercell at one k-point, searched from several starting structures in PBEsol, corrected for its size, and set against HSE06's band edges", "program": "VASP 6.6.1, with our DFT code for the band edges and the permittivity, and pydefect 0.10.1 for the correction", "known_error": "Twenty donors' levels were 0.15 eV from measured ones on average, but the seven deeper than 0.1 eV were 0.4 off and the worst 1.4; formation energies were 0.5 eV off for Schottky and Frenkel pairs, nearly all in halides, and a like calculation of neutral oxygen vacancies was 0.8 eV off."}, "notes": ["Charges from +1 to −1 were calculated, in a supercell of 48 atoms whose images lie 11.5 Å apart. There, at one mean-value k-point, away from Γ, VASP relaxed eight defect structures with PBEsol, and then, with r²SCAN, the best at each charge that the defect held. A relaxation stops, often at its first step in the second functional, once it is predicted to gain under 4 meV more in the first or 8 meV in the second, and that gain is counted. One that runs out of steps may have up to 50 meV left. The size correction (after Kumagai and Oba) uses a static permittivity of 19 to 21 by axis.", "A DX centre isn't ruled out, since the search has missed that deep state of charge −1 in other such donors. Only the nearest neighbours are listed, so longer bonds may be left out.", "The remaining notes are on the crystal's structure and ground state.", "A real form can lie above another if it is made at high pressure or temperature. DFT can also misrank two forms, as r²SCAN puts rutile above anatase, and hcp Co above bcc."], "caution": "The crystal's structure or ground state is in some doubt; see the notes after the results.", "values": {"host_band_gap_eV": 0.42, "stable_charges": [1, 0], "further_charges_may_be_stable": true, "transition_levels": [{"charges": "+1/0", "above_valence_band_eV": 0.4, "below_conduction_band_eV": 0.02, "kind": "shallow donor"}], "formation_energy_with_fermi_level_at_valence_band_top_eV": {"+1": 1.16, "0": 1.56}, "formation_energy_with_fermi_level_in_mid_gap_eV": 1.37, "growth_for_these_energies": {"favours_the_defect": "most", "chemical_potentials_from_elements_at_0_K_eV": {"Te": -1.45, "Sb": 0.0}, "in_equilibrium_with": ["elemental Ag", "solid CaTe from the Materials Project"]}}, "structure": {"cell": {"a": 7.713, "b": 4.586, "c": 8.47}, "sites": [["Ca", "4c", 0.0223, 0.25, 0.1932], ["Ag", "4c", 0.1382, 0.25, 0.5634], ["Sb", "4c", 0.2566, 0.25, 0.8847]], "relaxed_in": "r²SCAN", "starting_structure": "a measured one from the Crystallography Open Database"}, "ground_state": {"method": "r²SCAN", "program": "our DFT code", "energy_above_hull_meV_per_atom": 7, "magnetic_order": "none"}, "notes_on_the_results": {"notes": ["Aligned by the mean electrostatic potential, HSE06's valence-band top lies 0.16 eV below r²SCAN's, and its conduction-band bottom 0.09 eV above r²SCAN's, whose gap is 0.16 eV with the supercell's settings. These values leave out spin–orbit coupling, which narrows the ground state's gap by 0.07 eV. Unless it is said below, a deep level stays put while those edges move, so its depth changes by that edge's shift.", "The level (+1/0) is shallow: no deeper state of its electron was found by a search that began in PBEsol, and a hydrogen-like model with a calculated band mass of 0.55 free-electron masses binds it by roughly 0.018 eV.", "At a charge of +1, it has 4 Ag at 2.97 to 3.41 Å and 5 Ca at 3.23 to 3.32 Å, where Sb had 4 Ag at 2.87 to 2.98 Å and 5 Ca at 3.18 to 3.29 Å.", "The remaining notes are on the crystal's structure and ground state.", "The crystal lies 7 meV per atom above another structure of this formula, one built by analogy with a form of CaAgAs, in space group P-62m.", "In r²SCAN, a gap as narrow as this crystal's is often half the real one, or less."]}, "run_times": {"this_property": ["Our DFT code, r²SCAN single point (12 atoms, 45 k-points): 9 s on 4 vCPUs (AMD EPYC).", "Our DFT code, HSE06 single point with band energies, 4 runs (12 atoms, 54 k-points): from 2.4 min (bands at 4 k-points) to 4.7 min (bands at 13 k-points) on 16 vCPUs (AMD EPYC), summing to 13 min.", "Our DFT code, r²SCAN single point with band energies (12 atoms, 72 k-points, bands at 4 k-points): 13 s on 4 vCPUs (AMD EPYC).", "Our DFT code, r²SCAN DFPT Γ-point phonons, permittivity and Born charges with their ground state (12 atoms, 144 k-points, further k-points of its own for the field's response): 4.0 min on 16 vCPUs (AMD EPYC).", "pydefect, finite-size charge corrections, 7 runs: 3 s each on 4 vCPUs (AMD EPYC), summing to 21 s.", "Its runs, timed or not, include those on the perfect crystal, and any on an element, but not those behind its hull of competing phases."]}}